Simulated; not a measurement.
{"title": "On bare monoclinic HfO₂(-111), one Hf atom takes 2 acac", "sort": "removal by an acid", "process": "A model of a step in thermal atomic layer etching. Materials and reagents are varied systematically, so this pair needn't be a known or workable etch.", "surface": "bare monoclinic HfO₂(-111). The reacting atom is one of the top Hf atoms, chosen for its low coordination. It starts with 6 O as neighbours.", "notation": "Each energy is that of its equation's right side less the left, so it's negative where energy is released. What isn't in square brackets is a gas. acac is acetylacetonate.", "series": [{"series": "On oxides, a metal atom takes 2 acac", "what_changes": "the surface", "here": "bare monoclinic HfO₂(-111)"}, {"series": "On bare monoclinic HfO₂(-111), one Hf atom takes 2 of an anionic ligand", "what_changes": "the ligand", "here": "acac"}, {"series": "On bare monoclinic HfO₂(-111), one Hf atom takes one acac after another", "what_changes": "their number", "here": 2}], "method": {"slab": "The slab was cut from the bulk crystal, with 3 trilayers, of which the lowest is held. Its back is bare and relaxed. For this record DFT relaxed all but the 36 held atoms of the slab's 108 (Hf₃₆O₇₂), in a periodic cell of 11.87 by 12.09 Å at 114° (1.31 nm²) that is 27.5 Å high.", "dft": "Plane-wave PAW DFT in our DFT code, with a cutoff of 570 eV (around which the plane waves fade out), the Γ point alone, Gaussian smearing of 0.02 eV and a dipole correction. Each gas is one molecule in a box, at the same cutoff. Structures were converged on r²SCAN+rVV10's own forces, to 0.03 eV/Å unless a doubt says otherwise, by our optimiser, in which a learned potential only chooses the next point. Each energy is then a single point with a search for lower electronic states, magnetic ones included. The values in HSE06-D3(BJ), rev-vdW-DF2, RPBE and ωB97M-V are such single points on r²SCAN+rVV10's structures, and not those methods' own minima or saddles. RPBE has no dispersion term, so can put a state that dispersion binds, as it does a large adsorbed molecule, far too high.", "search": "Each changed surface was searched with the potential PET-MAD-S 1.6, learned from r²SCAN without spin, with D3(BJ) added, in 432 to 672 relaxations from random starts, short hot dynamics, ligands placed anew, hops of anions and hops of protons. Only forms in which every ligand is whole and bonded to the reacting atom, and no other metal atom has moved by over 1.6 Å, were counted. Those counts include a deeper search, from new starts and with more moves of anions, for the surface with 1 acac on its Hf atom and 1 H on its O atoms and the surface with 2 acac on its Hf atom and 2 H on its O atoms. For the surface with 2 acac on its Hf atom and 2 H on its O atoms, DFT also relaxed a form that was found from another start, or on the matching slab of Zr. Molecules' shapes and spins were searched with the learned potential OrbMol-v2. DFT relaxed the lowest one or few of each, and its own lowest is given. A lower form may exist."}, "known_errors": ["This sort missed our check against whether acetylacetone etches oxide powders continuously, a little or not at all, which tests only an order. Over 9 cases, the energy of an atom's whole removal from one flat face in r²SCAN+rVV10 put 7 of 20 like pairs (35%) in the measured order, where the mark was 75% and chance gives 50%. So these energies alone don't tell which oxides an acid etches. No other acid was tested. Split afterwards, 4 of 6 pairs of one valence were right, but only 3 of the other 14. The likely reason is that these energies lack the entropy of the gas that is used up, and so favour a metal that takes more ligands.", "A search with twice the effort and another seed led DFT to a form of one of the changed surfaces over 0.1 eV lower in 11 of 46 repeated cases (by up to 1.33 eV). Those repeats were made without any deeper search. On halides, slabs with 1.5 to 2.1 times the atoms changed 12 cases' energies by 0.076 eV on average (2.1% of their mean size), and by at most 0.22. VASP, on the same structures and where it found the same total moments, changed 26 cases' energies by 0.035 eV on average (1.3% of their mean size), and by at most 0.18. A finer k-mesh changed 24 cases' energies by 0.007 eV on average (0.2% of their mean size), and by at most 0.08.", "With two or more ligands on the atom, one search alone can miss a far lower form. ", "Molecules and crystals passed our check of the changes between like cases, against measured or tabulated enthalpies, which include the vibrations that these energies lack. r²SCAN+rVV10's mean errors, with their shares of the enthalpies' mean size, were 0.17 eV (5%) for 19 sublimations of halides, 0.10 eV (9%) for 13 gaseous dimers and adducts, 0.31 eV (33%) for 9 gas reactions that each exchange two to four F for Cl (half of it from InF₃ alone) and 0.33 eV (35%) for 4 reactions that form gaseous acetylacetonates. In the first two groups its values mostly lie above the enthalpies. On r²SCAN+rVV10's structures the four shares were 4, 8, 50 and 52% in HSE06-D3(BJ); 11, 10, 39 and 46% in rev-vdW-DF2; 43, 42, 41 and 53% in RPBE; 4, 5, 35 and 24% in ωB97M-V.", "Energies are electronic ones, extrapolated to no smearing, with no zero-point, thermal or entropy terms and no spin–orbit coupling. They hold for this slab and coverage, and the slab's size wasn't varied for this case.", "These are differences between minima. No barrier was calculated, nor any decomposition of the ligands, and each gas is the one written molecule, though some would condense or form larger ones."], "doubts": ["Some of these results are doubtful; see the notes after them."], "values": [{"quantity": "energy to take up the last ligand from its acid", "definition": "[the surface with 1 acac on its Hf atom and 1 H on its O atoms] + Hacac → [the surface with 2 acac on its Hf atom and 2 H on its O atoms]", "eV": {"r²SCAN+rVV10": -2.3, "HSE06-D3(BJ)": -2.31, "rev-vdW-DF2": -1.9, "ωB97M-V": -2.45}}], "notes": ["In the search for the surface with 2 acac on its Hf atom and 2 H on its O atoms, the learned potential met a form 0.22 eV below the given one, in which a ligand was no longer bonded to the reacting atom, and which DFT didn't calculate. That form was passed over, so the state may be metastable.", "With 2 acac, 1 of the surface's own O has changed site. That state's energy includes this, on which the methods can differ much."], "states": {"about": "All of these are r²SCAN+rVV10's, unless a key names another method. An atom's number is its place in the cell, and a bonded neighbour is any atom within about 1.3 times the sum of the covalent radii. A slab's gap and edges are those of the whole thin slab at its k-points, surface states and underside included, so they aren't the material's own. The dipole is the whole cell's, and is positive where its positive end is on top. Numbers differ from state to state. Positions are those of the reacting atom, its ligands and their bonded neighbours, or of the atoms around a vacancy, with the vacuum along +z.", "each": [{"state": "the starting surface", "formula": "Hf₃₆O₇₂", "bonded_neighbours_Å": {"Hf99": "O106 1.97, O75 1.99, O96 2.11, O78 2.24, O102 2.26, O105 2.26"}, "bonds_that_tie_it_to_the_surface_Å": {"Hf99": [1.97, 1.99, 2.11, 2.24, 2.26, 2.26]}, "bader_charges_e": {"Hf99": 2.69}, "gap_eV": {"r²SCAN+rVV10": 4.56, "HSE06-D3(BJ)": 5.67}, "band_edges_from_the_vacuum_eV": {"r²SCAN+rVV10": {"highest_filled": -6.86, "lowest_empty": -2.3}, "HSE06-D3(BJ)": {"highest_filled": -7.54, "lowest_empty": -1.87}}, "dipole_e_Å": 0.0}, {"state": "the surface with 1 acac on its Hf atom and 1 H on its O atoms", "formula": "Hf₃₆C₅H₈O₇₄", "other_starts_relaxed_by_dft_lie_higher_by_eV": [0.12, 0.31], "bonded_neighbours_Å": {"Hf99": "O75 2.11, O96 2.13, O109 2.13, O78 2.16, O106 2.18, O102 2.21, O105 2.21", "H123": "O106 0.96"}, "bonds_that_tie_it_to_the_surface_Å": {"Hf99": [2.11, 2.13, 2.16, 2.18, 2.21, 2.21]}, "ligands'_bonds_to_metal_atoms_Å": ["acac: O109–Hf99 2.13, O115–Hf89 2.09"], "rise_from_its_starting_place_Å": 0.11, "bader_charges_e": {"Hf99": 2.78, "O109": -1.27, "O115": -1.29, "sum over the ligands": -0.71}, "gap_eV": {"r²SCAN+rVV10": 3.59, "HSE06-D3(BJ)": 4.42}, "dipole_e_Å": 0.67}, {"state": "the surface with 2 acac on its Hf atom and 2 H on its O atoms", "formula": "Hf₃₆C₁₀H₁₆O₇₆", "other_starts_relaxed_by_dft_lie_higher_by_eV": [0.23, 0.25, 0.27, 0.3], "bonded_neighbours_Å": {"Hf99": "O96 2.05, O75 2.10, O78 2.11, O115 2.13, O102 2.20, O105 2.23, O129 2.33", "H137": "O108 0.99", "H138": "O106 0.96"}, "bonds_that_tie_it_to_the_surface_Å": {"Hf99": [2.05, 2.1, 2.11, 2.2, 2.23]}, "ligands'_bonds_to_metal_atoms_Å": ["acac: O109–Hf89 2.11, O115–Hf99 2.13", "acac: O123–Hf88 2.13, O129–Hf82 2.21, O129–Hf99 2.33"], "rise_from_its_starting_place_Å": 0.06, "bader_charges_e": {"Hf99": 2.76, "O109": -1.27, "O115": -1.27, "O123": -1.27, "O129": -1.31, "sum over the ligands": -1.43}, "gap_eV": {"r²SCAN+rVV10": 3.01, "HSE06-D3(BJ)": 4.06}, "band_edges_from_the_vacuum_eV": {"r²SCAN+rVV10": {"highest_filled": -5.47, "lowest_empty": -2.46}, "HSE06-D3(BJ)": {"highest_filled": -6.15, "lowest_empty": -2.09}}, "dipole_e_Å": 1.01}, {"state": "Hacac", "formula": "C₅H₈O₂", "bonded_neighbours_Å": {"H1": "O8 1.03"}, "bader_charges_e": {"H1": 0.65, "O8": -1.2}}]}, "notes_on_the_results": {"doubts": ["In the surface with 2 acac on its Hf atom and 2 H on its O atoms the ligands come within 2.7 Å of their periodic images, so its energy is that of a crowded layer."]}, "run_times": ["r²SCAN+rVV10 relaxation in our DFT code, with the learned potential PET-MAD choosing the steps, 9 runs (108 to 138 atoms): 40 to 153 s each on 16 vCPUs (AMD EPYC, Intel Xeon).", "r²SCAN+rVV10 single point in our DFT code, with a search for lower electronic states, 9 runs (108 to 138 atoms): 88 to 425 s each on 16 vCPUs (AMD EPYC, Intel Xeon).", "search for low forms with the learned potential PET-MAD and D3(BJ), 4 runs (111 to 138 atoms): 1,664 to 3,696 s each on 16 vCPUs (AMD EPYC, Intel Xeon).", "search for low forms with the learned potential PET-MAD and D3(BJ), 3 runs (108 to 138 atoms): 1,807 to 2,810 s each on 32 vCPUs (AMD EPYC).", "rev-vdW-DF2 single point in our DFT code, with a search for lower electronic states, 3 runs (108 to 138 atoms): 42 to 117 s each on 16 vCPUs (AMD EPYC).", "RPBE single point in our DFT code, with a search for lower electronic states, 3 runs (108 to 138 atoms): 43 to 105 s each on 16 vCPUs (AMD EPYC).", "HSE06-D3(BJ) single point in our DFT code, with a search for lower electronic states (108 atoms): 19 s on one H200.", "ωB97M-V single point in our DFT code, with a search for lower electronic states, 2 runs (108 to 123 atoms): 45 to 54 s each on one H200.", "HSE06-D3(BJ) single point in our DFT code, with a search for lower electronic states (123 atoms): 22 s on one H100.", "HSE06-D3(BJ) single point in our DFT code, with a search for lower electronic states (138 atoms): 1,580 s on 16 vCPUs (Intel Xeon).", "ωB97M-V single point in our DFT code, with a search for lower electronic states (138 atoms): 2,670 s on 16 vCPUs (Intel Xeon).", "search for a molecule's low forms with the learned potential OrbMol-v2 (15 atoms): 105 s on 8 vCPUs (AMD EPYC).", "r²SCAN+rVV10 relaxation of a molecule in our DFT code, with the learned potential OrbMol-v2 choosing the steps (15 atoms): 28 s on 16 vCPUs (AMD EPYC).", "r²SCAN+rVV10 single point of a molecule in our DFT code, with a search for lower electronic states (15 atoms): 48 s on 8 vCPUs (AMD EPYC).", "rev-vdW-DF2 single point of a molecule in our DFT code, with a search for lower electronic states (15 atoms): 30 s on 8 vCPUs (AMD EPYC).", "RPBE single point of a molecule in our DFT code, with a search for lower electronic states (15 atoms): 18 s on 8 vCPUs (AMD EPYC).", "HSE06-D3(BJ) single point of a molecule in our DFT code, with a search for lower electronic states (15 atoms): 13 s on one H200.", "ωB97M-V single point of a molecule in our DFT code, with a search for lower electronic states (15 atoms): 21 s on one H200."]}